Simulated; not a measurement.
{"formula": "Pr4Y11S22", "space_group": "C2/m", "property": "electric field gradients and quadrupole couplings", "method": {"name": "r²SCAN", "program": "our DFT code", "known_error": "In our tests on 74 crystals, 83 quadrupole couplings of various elements lay typically 10% from the measured ones, and within 25% four times in five, though small ones can be far off."}, "notes": ["The gradients are for atoms at rest. Vzz is the tensor's principal value of largest size. A coupling is the size of eQVzz/h, for the isotope's tabulated quadrupole moment Q (Stone, IAEA, INDC(NDS)-0833, 2021). A site's number counts its element's sites in the structure's order.", "In our tests on five metals of lanthanides with 4f in the core, each relaxed in both codes, our DFT code's and VASP's gradients at atoms other than the lanthanide and Pt differed by up to a quarter, and small ones and their asymmetries by more.", "Any hyperfine field from the 4f moments of Pr is left out.", "The remaining notes are on the crystal's structure and ground state.", "Pr is calculated as trivalent, with its 4f electrons held in the core, so their moment and levels are left out. Its PAW file is pslibrary's, regenerated with an added f projector that was set by agreement with VASP."], "caution": "Some of these results are doubtful; see the notes after them.", "structure": {"cell": {"a": 39.385, "b": 3.972, "c": 11.416, "beta": 91.77}, "sites": [["Pr", "4i", 0.1048, 0, 0.0108], ["Pr", "4i", 0.3676, 0, 0.3496], ["Y", "2a", 0, 0, 0], ["Y", "4i", 0.0702, 0, 0.3584], ["Y", "4i", 0.2022, 0, 0.9418], ["Y", "4i", 0.2645, 0, 0.3523], ["Y", "4i", 0.3417, 0, 0.6994], ["Y", "4i", 0.4614, 0, 0.2711], ["S", "4i", 0.0077, 0, 0.2406], ["S", "4i", 0.0878, 0, 0.7534], ["S", "4i", 0.1354, 0, 0.4519], ["S", "4i", 0.1686, 0, 0.1501], ["S", "4i", 0.1884, 0, 0.6906], ["S", "4i", 0.2552, 0, 0.1198], ["S", "4i", 0.2795, 0, 0.5915], ["S", "4i", 0.3504, 0, 0.0934], ["S", "4i", 0.4067, 0, 0.7894], ["S", "4i", 0.4425, 0, 0.4926], ["S", "4i", 0.453, 0, 0.031]], "relaxed_in": "r²SCAN", "starting_structure": "a calculated one from the Materials Project"}, "values": {"sites": {"Pr1": {"Vzz_1e21_V_per_m2": null}, "Pr2": {"Vzz_1e21_V_per_m2": null}, "Y1": {"Vzz_1e21_V_per_m2": 1.55, "asymmetry": 0.24}, "Y2": {"Vzz_1e21_V_per_m2": 2.15, "asymmetry": 0.45}, "Y3": {"Vzz_1e21_V_per_m2": -3.48, "asymmetry": 0.26}, "Y4": {"Vzz_1e21_V_per_m2": -2.79, "asymmetry": 0.99}, "Y5": {"Vzz_1e21_V_per_m2": 2.15, "asymmetry": 0.49}, "Y6": {"Vzz_1e21_V_per_m2": -4.23, "asymmetry": 0.85}, "S1": {"Vzz_1e21_V_per_m2": -0.98, "asymmetry": 0.57, "Vzz_axis": "along b", "isotope": "33S", "quadrupole_coupling_size_MHz": 1.65, "highest_NQR_line_MHz": 0.87}, "S2": {"Vzz_1e21_V_per_m2": -2.69, "asymmetry": 0.32, "Vzz_axis": "towards a neighbouring Pr", "isotope": "33S", "quadrupole_coupling_size_MHz": 4.51, "highest_NQR_line_MHz": 2.29}, "S3": {"Vzz_1e21_V_per_m2": -3.0, "asymmetry": 0.1, "Vzz_axis": "towards a neighbouring Y", "isotope": "33S", "quadrupole_coupling_size_MHz": 5.04, "highest_NQR_line_MHz": 2.52}, "S4": {"Vzz_1e21_V_per_m2": -1.68, "asymmetry": 0.71, "Vzz_axis": "along b", "isotope": "33S", "quadrupole_coupling_size_MHz": 2.82, "highest_NQR_line_MHz": 1.52}, "S5": {"Vzz_1e21_V_per_m2": -2.36, "asymmetry": 0.32, "Vzz_axis": "along c (towards a neighbouring Y)", "isotope": "33S", "quadrupole_coupling_size_MHz": 3.96, "highest_NQR_line_MHz": 2.01}, "S6": {"Vzz_1e21_V_per_m2": 0.88, "asymmetry": 0.16, "Vzz_axis": "at 76° to its shortest bond (to Y)", "isotope": "33S", "quadrupole_coupling_size_MHz": 1.48, "highest_NQR_line_MHz": 0.745}, "S7": {"Vzz_1e21_V_per_m2": 0.79, "asymmetry": 0.8, "Vzz_axis": "at 58° to its shortest bond (to Y)", "isotope": "33S", "quadrupole_coupling_size_MHz": 1.33, "highest_NQR_line_MHz": 0.731}, "S8": {"Vzz_1e21_V_per_m2": -2.66, "asymmetry": 0.08, "Vzz_axis": "towards a neighbouring Pr", "isotope": "33S", "quadrupole_coupling_size_MHz": 4.46, "highest_NQR_line_MHz": 2.23}, "S9": {"Vzz_1e21_V_per_m2": -3.41, "asymmetry": 0.03, "Vzz_axis": "towards a neighbouring Y", "isotope": "33S", "quadrupole_coupling_size_MHz": 5.72, "highest_NQR_line_MHz": 2.86}, "S10": {"Vzz_1e21_V_per_m2": 2.29, "asymmetry": 0.66, "Vzz_axis": "at 72° to its shortest bond (to Y)", "isotope": "33S", "quadrupole_coupling_size_MHz": 3.84, "highest_NQR_line_MHz": 2.05}, "S11": {"Vzz_1e21_V_per_m2": -2.8, "asymmetry": 0.04, "Vzz_axis": "towards a neighbouring Y", "isotope": "33S", "quadrupole_coupling_size_MHz": 4.7, "highest_NQR_line_MHz": 2.35}}}, "ground_state": {"method": "r²SCAN", "program": "our DFT code", "energy_above_hull_meV_per_atom": 0, "magnetic_order_without_4f_moments": "none"}, "notes_on_the_results": {"notes": ["In 10²¹ V/m², Vzz comes out as −2.82 (asymmetry 0.09) at Pr1 and −3.61 (asymmetry 0.91) at Pr2. That isn't given as a value, since the 4f electrons are frozen as a round shell, which leaves out their own gradient.", "By Löwdin's projections, S11's p orbital along the axis of Vzz holds 1.64 electrons, and the two across it 1.59 each on average; S3's p orbital along the axis of Vzz holds 1.65 electrons, and the two across it 1.59 each on average; S9's p orbital along the axis of Vzz holds 1.65 electrons, and the two across it 1.59 each on average. These counts move charge from anions to cations, so they compare only between sites with like neighbours, and to about 0.03 electron. In our tests an imbalance of under 0.2 electron followed the gradient poorly.", "At Y1, Y2, Y3, Y4, Y5 and Y6, a coarser mesh of k-points may change the gradient by up to a quarter, or by 0.04 × 10²¹ V/m² where it is small.", "Where the asymmetry is near 1, Vzz's sign and axis say little.", "The remaining notes are on the crystal's structure and ground state.", "The ground state's Fermi level lies about 0.6 eV above a gap of about 1.2 eV, with 1 electron between them for every 37 atoms."]}, "run_times": {"this_property": ["Our DFT code, r²SCAN single point with electric field gradients, 2 runs (37 atoms): 29 s (75 k-points) and 62 s (160 k-points) on 16 vCPUs (AMD EPYC).", "Our DFT code, r²SCAN single point (37 atoms, 160 k-points): 87 s on 16 vCPUs (AMD EPYC).", "Together these used 47 vCPU-minutes."]}}